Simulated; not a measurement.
{"formula": "Sr3In2O6", "space_group": "I4/mmm", "property": "Seebeck coefficient against doping and temperature", "of": {"carriers": "holes"}, "method": {"name": "Boltzmann equation at a constant relaxation time, on HSE06's bands with spin–orbit coupling, as our own script fitted them to its levels and r²SCAN's", "program": "The DFT code and BoltzTraP2 26.3.1", "known_error": "In our only tests with gaps over 1 eV in r²SCAN, on three oxides and TiCoSb, whose gaps reach 2.2 eV, it fell short of all 14 measured coefficients, typically by a third. Our checks add no k-points between the lines that a note describes, so a value can occasionally be off by several times what they show, above all where many bands cross near an edge, as in a supercell."}, "notes": ["Each mass is that of one parabolic band with as many holes and the same conductivity or Seebeck coefficient.", "While one sign of carrier conducts, the coefficient depends on how the relaxation time changes with energy, and not on its length. The second set of values has scattering in proportion to the density of states, which in doped crystals missed measurements by more, nearly always falling short, and sometimes had the wrong sign.", "The highest power factor is sought among the dopings of 10¹⁷ to 10²¹ per cm³ that give the coefficient the carriers' own sign, and leave the Fermi level within 0.5 eV of the gap.", "Doping only moves the Fermi level in the static crystal's bands, which is crude at 10²¹ per cm³. Phonon drag and polarons are left out, and whether the crystal can be so doped or so heated isn't calculated.", "The remaining notes are on the crystal's structure and ground state.", "The gap of an oxide of Zn, Cd, In or tetravalent Sn in r²SCAN is often half the real one."], "caution": "Some of these results are doubtful; see the notes after them.", "structure": {"cell": {"a": 4.12, "c": 20.378}, "sites": [["Sr", "2a", 0, 0, 0], ["Sr", "4e", 0, 0, 0.1828], ["In", "4e", 0, 0, 0.3997], ["O", "4e", 0, 0, 0.2984], ["O", "8g", 0, 0.5, 0.0806]], "relaxed_in": "r²SCAN", "starting_structure": "a calculated one from the Open Quantum Materials Database"}, "values": {"net_doping_per_cm3": [1e+18, 1e+19, 1e+20, 1e+21], "seebeck_coefficient_microvolt_per_K": {"300 K": [550, 353, 167, 35], "600 K": [631, 433, 238, 71], "900 K": [675, 477, 280, 102]}, "seebeck_coefficient_with_scattering_by_density_of_states_microvolt_per_K": {"300 K": [514, 317, 130, 27], "600 K": [598, 400, 208, 55], "900 K": [644, 446, 251, 75]}, "seebeck_coefficient_by_axis_microvolt_per_K": {"a": {"300 K": [550, 353, 167, 35], "600 K": [631, 433, 238, 71], "900 K": [675, 477, 280, 102]}, "c": {"300 K": [null, null, null, null], "600 K": [null, null, null, null], "900 K": [null, null, null, null]}}, "conductivity_over_relaxation_time_1e18_per_ohm_m_s": {"300 K": [0.033, 0.33, 3.3, 28], "600 K": [0.032, 0.32, 3.1, 28], "900 K": [0.03, 0.3, 3.0, 28]}, "conductivity_over_relaxation_time_by_axis_1e18_per_ohm_m_s": {"a": {"300 K": [0.05, 0.5, 4.9, 43], "600 K": [0.048, 0.47, 4.7, 42], "900 K": [0.046, 0.46, 4.5, 42]}, "c": {"300 K": [null, null, null, null], "600 K": [null, null, null, null], "900 K": [null, null, null, null]}}, "fermi_level_below_the_valence_band_top_eV": {"300 K": [-0.11, -0.05, 0.03, 0.23], "600 K": [-0.26, -0.14, -0.01, 0.23], "900 K": [-0.44, -0.26, -0.07, 0.21]}, "conductivity_mass_in_electron_masses": {"300 K": [0.85, 0.85, 0.86, 0.99], "600 K": [0.89, 0.89, 0.9, 1.0], "900 K": [0.93, 0.93, 0.94, 1.0]}, "seebeck_mass_in_electron_masses": {"300 K": [1.6, 1.6, 1.5, 1.2], "600 K": [1.4, 1.4, 1.4, 1.2], "900 K": [1.4, 1.4, 1.3, 1.2]}, "highest_power_factor_over_relaxation_time_1e10_W_per_m_K2_s": {"300 K": 9.4, "600 K": 21, "900 K": 33}, "doping_at_that_power_factor_per_cm3": {"300 K": 1e+20, "600 K": 3e+20, "900 K": 4e+20}, "seebeck_coefficient_at_that_power_factor_microvolt_per_K": {"300 K": 140, "600 K": 161, "900 K": 161}, "gap_of_these_bands_eV": 2.23}, "ground_state": {"method": "r²SCAN", "program": "dft", "energy_above_hull_meV_per_atom": 81, "magnetic_order": "none"}, "notes_on_the_results": {"notes": ["The bands are r²SCAN's, corrected by a fit to HSE06's own levels at 44 k-points. Near the edges the fit misses a point that is left out of it by about 2 meV, on average.", "The bands have a gap of 2.23 eV, against a gap of 1.45 eV in r²SCAN with spin–orbit coupling.", "Within 0.3 eV of their top, the valence bands have maxima at the zone-boundary point k = (0.5, 0.5, 0.5) (one valley) and at the zone-boundary point k = (0.5, 0.5, 0.5) (one valley, 0.06 eV lower). Here k is in the reciprocal axes of the conventional cell. Valleys with a barrier of under 15 meV between them count as one. Where two bands cross, the interpolation can make the crossing look like a valley.", "The sums count the calculated bands' states within 1.2 eV of the band edges, with BoltzTraP2's limit on the Fermi function's argument (fd._FD_XMAX) set to 60. For the second set, our script finds the mean squared velocity at each energy in bins of 0.005 meV, on up to eight randomly shifted k-meshes.", "BoltzTraP2 interpolated the bands from 247 k-points that symmetry leaves distinct, and misses further points near the edges by about 1 meV. The crystal's lattice planes lie up to 10.2 Å apart, so each k-point near a band edge was put on a line of 12 across the zone, at right angles to those planes. As a check, the sums were repeated with lines of half as many, and with a Fourier series that is smoother from one line to the next, each time with other random shifts. That changes the given tables of Seebeck coefficients and conductivities by 5% or less, with a coefficient's size taken as at least 86 μV/K and at most 500. Any that it changes by over 5%, or doesn't give, is null, as is an axis's coefficient wherever its conductivity is. So is any mass or power factor that rests on one, or itself changes by over 10%, or whose best doping isn't settled. The values along an axis are null wherever it conducts under 2% as well as the best, since the fit's errors of a few meV can exceed the bands' own dispersion along it.", "The values without an axis are for grains of all orientations side by side. It can conduct under 5% as well along c as it does at best, so the coefficient there is of little use."]}, "run_times": {"this_property": ["r²SCAN+SOC single point with band energies, 4 runs (11 atoms, 64 k-points): from 9 s (bands at 51 k-points) to 14 s (bands at 89 k-points) on 16 vCPUs, summing to 43 s.", "r²SCAN+SOC single point with band energies, 2 runs (11 atoms, 64 k-points): 8 s (bands at 6 k-points) and 17 s (bands at 4 k-points) on 4 vCPUs.", "Gaussian-process model of a hybrid's correction to the bands, 3 runs: 2 to 5 s each on 4 vCPUs (Intel Xeon), summing to 9 s.", "HSE06+SOC single point with band energies, 2 runs (11 atoms, 25 k-points, light settings): 44 s (bands at 21 k-points) and 44 s (bands at 17 k-points) on 16 vCPUs (AMD EPYC 9R45).", "r²SCAN+SOC single point with band energies (11 atoms, 64 k-points, bands at 117 k-points): 40 s on 16 vCPUs (Intel Xeon).", "BoltzTraP2, band interpolation and Boltzmann transport, 3 runs (11 atoms, 7 bands): from 11 s (187 irreducible k-points) to 13 s (247 irreducible k-points) on 4 vCPUs (AMD EPYC), summing to 36 s.", "BoltzTraP2, band interpolation and search for valleys (11 atoms, 7 bands, 136 irreducible k-points): 3 s on 4 vCPUs (AMD EPYC).", "Together these used 50 vCPU-minutes."]}}